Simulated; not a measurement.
{"formula": "YGaF6", "space_group": "Fm-3m", "property": "band gap under pressure", "method": {"name": "r²SCAN, from cells of slightly less and more volume with the shape and atoms relaxed, at 0 K", "program": "dft", "known_error": "In our tests of r²SCAN on nine mostly stiff crystals without moments, the gap's dE/d ln V was on average 1.0 eV from the measured one and its dE/dP 7 meV per GPa, though a soft crystal's error per GPa can be many times that."}, "notes": ["The remaining notes are on the crystal's structure and ground state.", "The gap of a halide in r²SCAN is typically 25 to 35% too narrow, by our tests."], "structure": {"cell": {"a": 8.111}, "sites": [["Y", "4a", 0, 0, 0], ["Ga", "4b", 0.5, 0.5, 0.5], ["F", "24e", 0.2675, 0, 0]], "relaxed_in": "r²SCAN", "starting_structure": "a calculated one from the Alexandria database"}, "values": {"gap_slope_with_pressure_meV_per_GPa": 62.0, "gap_slope_with_log_volume_eV": -6.05, "least_direct_gap_slope_with_log_volume_eV": -6.05, "hydrostatic_bulk_modulus_GPa": 97.6}, "ground_state": {"method": "r²SCAN", "program": "dft", "energy_above_hull_meV_per_atom": 43, "band_gap_eV": 7.61, "magnetic_order": "none"}, "notes_on_the_results": {"notes": ["With 2% less and more volume (steps of 0.02 in ln V), and the shape and atoms relaxed, the pressure changes by +2.04 and −1.86 GPa, which is a bulk modulus of 97.6 GPa.", "The r²SCAN gap changes by +119 meV when squeezed and by −124 meV when stretched, so dE/d ln V is −6.05 eV and dE/dP is 62.0 meV per GPa.", "The gap stays direct, so the least direct gap has nearly the same slope."]}, "run_times": {"this_property": ["r²SCAN relaxation in a fixed cell, 3 runs (8 atoms, 7×7×7 k-mesh): from 13 s (2 steps) to 16 s (3 steps) on 4 vCPUs (AMD EPYC), summing to 45 s.", "r²SCAN single point with band energies, 3 runs (8 atoms, 4×4×4 k-mesh, bands at 22 k-points): 7 to 8 s each on 4 vCPUs (AMD EPYC), summing to 23 s.", "Together these used 4.5 vCPU-minutes."]}}